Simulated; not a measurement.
{"formula": "CaZnSi", "space_group": "P6_3/mmc", "property": "electric field gradients and quadrupole couplings", "method": {"name": "r²SCAN", "program": "dft", "known_error": "In our tests on 74 crystals, 83 quadrupole couplings of various elements lay typically 10% from the measured ones, and within 25% four times in five, though small ones can be far off."}, "notes": ["The gradients are for atoms at rest. Vzz is the tensor's principal value of largest size. A coupling is the size of eQVzz/h, for the isotope's tabulated quadrupole moment Q (Stone, IAEA, INDC(NDS)-0833, 2021)."], "caution": "Some of these results are doubtful; see the notes after them.", "structure": {"cell": {"a": 4.195, "c": 8.285}, "sites": [["Ca", "2a", 0, 0, 0], ["Zn", "2c", "1/3", "2/3", 0.25], ["Si", "2d", "1/3", "2/3", 0.75]], "relaxed_in": "r²SCAN", "starting_structure": "a calculated one from the Open Quantum Materials Database"}, "values": {"sites": {"Ca": {"Vzz_1e21_V_per_m2": -0.15, "asymmetry": 0.0, "isotope": "43Ca", "quadrupole_coupling_size_MHz": 0.153, "highest_NQR_line_MHz": 0.033}, "Zn": {"Vzz_1e21_V_per_m2": 12.0, "asymmetry": 0.0, "Vzz_axis": "along c", "isotope": "67Zn", "quadrupole_coupling_size_MHz": 35.5, "highest_NQR_line_MHz": 10.7}, "Si": {"Vzz_1e21_V_per_m2": -0.06, "asymmetry": 0.0}}}, "ground_state": {"method": "r²SCAN", "program": "dft", "energy_above_hull_meV_per_atom": 0, "magnetic_order": "none"}, "notes_on_the_results": {"notes": ["At Ca and Si, a coarser mesh of k-points may change the gradient by up to a quarter, or by 0.04 × 10²¹ V/m² where it is small.", "The remaining notes are on the crystal's structure and ground state.", "The crystal's relaxation began in space group P6_3mc with 6 atoms in the primitive cell, and ended within 0.03 Å of the higher symmetry of space group P6_3/mmc.", "Learned potentials relaxed some other structures of this formula and put them higher, and DFT didn't calculate them, so one may still be lower."]}, "run_times": {"this_property": ["r²SCAN single point with electric field gradients (6 atoms, 4,000 k-points): 9 s on 16 vCPUs (AMD EPYC).", "r²SCAN single point with electric field gradients (6 atoms, 1,800 k-points): 10 s on 4 vCPUs (AMD EPYC).", "Together these used 3.1 vCPU-minutes."]}}